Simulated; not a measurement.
{"fragment": "SiHCl", "formula": "SiHCl", "face": "ZrSi₂(021)", "about": "Part of a network of reactions for the thermal atomic layer deposition of ZrSi2 on itself. The slab was cut from the crystal at rev-vdW-DF2's lattice (a = 3.698, b = 14.789, c = 3.674 Å), and is 8.9 Å thick, with its lowest 56% of atoms held and Si outermost. In rev-vdW-DF2 it had the lowest surface energy, by only 2.8%, of 36 endings of 9 low-index faces that aren't polar, each in its smallest cell, at chemical potentials midway between those of the film's equilibria with its two neighbouring solids. In rev-vdW-DF2's tests of this slab with Cl, CO and an adatom, a finer k-mesh than the energies' moved an energy of adsorption by up to 0.02 eV (1.3%), a wider cell (where the site was the same) by 0.03 eV (2.3%), and more held layers by 0.10 eV (7.1%), where the percentages are of those energies' mean size. By rev-vdW-DF2's static energies this ending would take up more Si even at the film's Si-poor limit, so a lone fragment here binds to a face that would probably be partly covered.", "method": "Plane-wave PAW DFT. rev-vdW-DF2 made the structures and vibrations, from starts that learned potentials proposed, and r²SCAN+rVV10, optB88-vdW and RPBE are single points on those structures. optB88-vdW is close kin to rev-vdW-DF2, so their agreement shows little, and RPBE has no dispersion, so it binds large fragments too weakly. A star marks what is adsorbed. Each fragment is alone in its cell on a clean face, where a film that grows is crowded and rough. Energies are electronic, with no zero-point energy unless they say so. The slab is Zr18Si36, with its lowest 30 atoms held, in a cell of 0.92 nm² by 25 Å, with a dipole correction. Its k-mesh is 2×2 shifted for structures and 3×3 for energies, which are extrapolated from a Gaussian smearing of 0.2 eV. Each energy had a search for lower electronic states. rev-vdW-DF2's also tested for a magnet, and the other methods have spin only where it found one. Free molecules and solids were relaxed in rev-vdW-DF2 too, in cells and meshes of their own, and each method has one cutoff for them and the slab. Atoms count as bonded within 1.22 times the sum of their covalent radii plus 0.1 Å, and hollows of different stacking aren't told apart. Wavenumbers are with the slab held still, so by the reduced mass the stretch of a bond to one of its atoms is too low, by up to about half where that atom is much the lighter.", "search": "The learned potential PET-MAD relaxed 40 starts, which were made by docking it at random sites. It then tried 16 changes to the lowest. Another learned potential relaxed 96 more starts. DFT relaxed 5 of the proposed structures.", "known_errors": ["Against 9 binding energies of H, O and small molecules on Ru, Rh and Ir, derived from measurements, the mean absolute error was 0.33 eV (29% of the mean size) in rev-vdW-DF2, 0.49 (43%) in r²SCAN+rVV10, 0.33 (29%) in optB88-vdW and 0.29 (25%) in RPBE. In rev-vdW-DF2, all of them were too strong. RPBE's error is mostly that of NH₃ and two alkanes, which it binds too weakly or not at all. In rev-vdW-DF2, 7 differences between them of over 0.2 eV (0.61 on average) were 25% off, and 100% had the right sign. So rev-vdW-DF2 missed our pass mark (0.2 eV and 25%, with differences under 50% off and 85% right in sign). Trends between faces are barely tested. No measured case had a halogen, a precursor or a large ligand, or was on Mo or a compound.", "A random 75 early fragments were searched again, about three times as hard and from another seed. In rev-vdW-DF2 that found a state over 0.1 eV lower (3% of a mean formation energy) in 6 of them, by at most 0.8 eV. The larger ones among them had had about 50 to 65 starts on PET-MAD, where later ones have 112."], "first_starts_that_became_something_else_on_PET-MAD": {"SiH* + Cl*": 4}, "formation_energy_eV": {"reaction": "SiH4(g) + HCl(g) → SiHCl* + 2 H2(g)", "rev-vdW-DF2": -1.65, "r²SCAN+rVV10": -1.77, "optB88-vdW": -1.61, "RPBE": -1.13, "range": "0.64 eV, 42% of their mean size (0.16 eV without RPBE)", "signs": "agree"}, "in_rev-vdW-DF2": {"bonded": "Si to 2 Si and 1 Zr", "bonds_to_the_slab_Å": {"Si1–Si(s)": [2.41, 2.41], "Si1–Zr(s)": [3.31]}, "own_bonds_Å": {"Si1–H2": 1.5, "Si1–Cl3": 2.11}, "bader_charge_e": -0.11, "bader_charges_e": {"Si1": 1.26, "H2": -0.62, "Cl3": -0.75}, "work_function_eV": {"clean": 4.95, "with_it": 5.01}, "d_band_centre_of_the_bonded_atoms_when_clean_eV": 1.29, "largest_move_of_a_slab_atom_Å": 0.11, "wavenumbers_cm-1": "44 67 104 244 250 466 553 708 2099", "poses_and_their_eV_above_it_on_the_structures_mesh": [["Si to 2 Si and 2 Zr; H to 1 Zr", -0.04], ["Si to 2 Si and 1 Zr", 0.0], ["Si to 2 Si and 2 Zr; Cl to 1 Zr", 0.09], ["Si to 2 Si and 1 Zr", 0.11]], "structure_Å": "Si1 0.00 0.00 1.18; H2 -0.99 0.66 2.09; Cl3 1.35 -0.91 2.51; Zr(s) 1.79 -1.20 -1.33; Si(s) 1.09 1.41 -0.45; Si(s) -0.89 -1.54 -0.45"}, "doubts": ["Some of these results are doubtful; see the notes after them."], "notes_on_the_results": {"doubts": ["In DFT 1 of its 5 starts didn't stay whole, and the lowest of those became SiCl* + H*, so this minimum may be a high and short-lived one, whose energy is no guide to how strongly the face binds it."]}, "run_times": ["a search for a fragment's poses with the learned potential PET-MAD (57 atoms): 111 s on 16 vCPUs (AMD EPYC).", "relaxations with a learned potential, and not DFT (57 atoms): 4 s on one shared H100.", "rev-vdW-DF2 relaxation of a slab, 6 runs (54 to 57 atoms): 18 to 111 s each on 16 vCPUs (AMD EPYC, Intel Xeon).", "rev-vdW-DF2 single point on a slab, with a search for lower electronic states, 4 runs (54 to 57 atoms): 11 to 133 s each on 16 vCPUs (AMD EPYC).", "r²SCAN+rVV10 single point on a slab, with a search for lower electronic states, 2 runs (54 to 57 atoms): 105 to 107 s each on 16 vCPUs (Intel Xeon).", "optB88-vdW single point on a slab, with a search for lower electronic states, 2 runs (54 to 57 atoms): 27 to 50 s each on 16 vCPUs (AMD EPYC, Intel Xeon).", "RPBE single point on a slab, with a search for lower electronic states, 2 runs (54 to 57 atoms): 16 to 34 s each on 16 vCPUs (AMD EPYC).", "rev-vdW-DF2 force constants of an adsorbate by finite differences in the DFT code (57 atoms): 157 s on 16 vCPUs (AMD EPYC)."]}